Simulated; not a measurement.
{"fragment": "Si2H6", "formula": "Si2H6", "covered_by": "O*, 6 in the cell, or 5.9 a nm²", "face": "Ru(0001)", "about": "Part of a network of reactions for the thermal atomic layer deposition of Ru on itself. The slab was cut from the crystal at rev-vdW-DF2's lattice (a = 2.711, c = 4.276 Å), and is 6.4 Å thick, with its lowest 50% of atoms held. In rev-vdW-DF2's tests of this slab with Cl, CO and an adatom, a finer k-mesh than the energies' moved an energy of adsorption by up to 0.01 eV (0.5%), a wider cell (where the site was the same) by 0.01 eV (0.6%), and more held layers by 0.07 eV (3.3%), where the percentages are of those energies' mean size.", "method": "Plane-wave PAW DFT in our DFT code. rev-vdW-DF2 made the structures and vibrations, from starts that learned potentials proposed, and r²SCAN+rVV10, optB88-vdW and RPBE are single points on those structures. optB88-vdW is close kin to rev-vdW-DF2, so their agreement shows little. RPBE has no dispersion, so it binds large fragments too weakly, to the slab and to each other. A star marks what is adsorbed. Energies are electronic, with no zero-point energy unless they say so. PET-MAD ran with D3 dispersion. The slab is Ru64, with its lowest 32 atoms held, in a cell of 1.02 nm² by 22.5 Å, with a dipole correction. Its k-mesh is 2×2 shifted for structures and 3×3 shifted for energies, which are extrapolated from a Gaussian smearing of 0.2 eV. Each energy had a search for lower electronic states. rev-vdW-DF2's also tested for a magnet, and the other methods have spin only where it found one. In a bond or a structure the slab's atoms are marked (s) and the layer's (l), and z is from the slab's highest atom under the layer alone. Atoms count as bonded within 1.22 times the sum of their covalent radii plus 0.1 Å, and hollows of different stacking aren't told apart. Wavenumbers are with the slab held still, so by the reduced mass the stretch of a bond to one of its atoms is too low, by up to about half where that atom is much the lighter. The layer is held still too, so the stretch of a heavy atom's bond to one of its light atoms can be several times too low. The layer's copies are spectators, and whatever the equation names is added to them. Every structure has that same count, which stay whole on the slab but are arranged anew, and its energy is taken against the layer alone, as its own search arranged it, which needn't be the lowest way. What is added can squeeze the spectators into the rest of a small cell, which can cost more than on a wide face at this coverage. Only a metal atom that is added, bare or in a complex, may bond to spectators, and not if one of its ligands is their like. Any other bond to one counts as another species, and so as another step. Whether such a layer would form, or last at a process's temperature, isn't tested here.", "the_layer_alone_in_rev-vdW-DF2": {"copies_by_their_bonds": {"O to 3 Ru": 6}}, "known_errors": ["Against 9 binding energies of H, O and small molecules on Ru, Rh and Ir, derived from measurements, the mean absolute error was 0.33 eV (29% of the mean size) in rev-vdW-DF2, 0.49 (43%) in r²SCAN+rVV10, 0.33 (29%) in optB88-vdW and 0.29 (25%) in RPBE. In rev-vdW-DF2, all of them were too strong. RPBE's error is mostly that of NH₃ and two alkanes, which it binds too weakly or not at all. In rev-vdW-DF2, 7 differences between them of over 0.2 eV (0.61 on average) were 25% off, and 100% had the right sign. So rev-vdW-DF2 missed our pass mark (0.2 eV and 25%, with differences under 50% off and 85% right in sign). Trends between faces are barely tested. No measured case had a halogen, a precursor or a large ligand, or was on Mo or a compound.", "That check is of clean faces. Among spectators only two values were checked, water's binding among O on Ru and CO's barrier to burning among O on Rh (with 0.44 of a layer, against the measured 0.5), and the mean absolute error was 0.18 eV (20% of the mean size) in rev-vdW-DF2, 0.33 (37%) in r²SCAN+rVV10, 0.18 (21%) in optB88-vdW and 0.27 (30%) in RPBE. These are too few for a pass.", "A lower arrangement may exist. A fragment that is no step's reactant has seldom had such a start.", "Of 161 random states and tops on covered faces, a search twice as long from another seed found one lower by over 0.1 eV for 29 (18%), by 1.12 eV at most, and only a higher one for 25. It found one for 1 of the 2 that had none.", "In 14 random cases with no spin in the narrower cells, VASP's r²SCAN+rVV10 gave the saddles' heights over their two ends within 0.008 eV of this program's on average (1.0% of their mean size), and 0.04 eV at worst."], "search": "The learned potential PET-MAD relaxed 56 starts, and then 48 changes to the lowest. The starts brought the free molecule down onto the layer or into a hole in it, so a lower form may lie behind a barrier. Some were set aside, as it broke up (46 starts). Another learned potential relaxed the lowest again. DFT relaxed 2 of the proposed structures.", "reaction": "Si2H6(g) → Si2H6*", "its_energy_eV": {"covered": {"rev-vdW-DF2": -3.97, "r²SCAN+rVV10": -4.63, "optB88-vdW": -3.49, "RPBE": -2.53, "range": "2.10 eV, 57% of their mean size (1.14 eV without RPBE)", "signs": "agree"}}, "entrance": "PET-MAD pressed the molecule through the layer onto the slab and lifted it off in several ways, and DFT relaxed only the highest point of the lowest one or two, with the height of its centre held and springs that keep its bonds from stretching far, which can raise it. A point whose layer then moved by over 0.8 Å is passed over, so the easiest way in may be lower. It lay 2.2 Å from the slab, and at -0.55 eV against the free molecule in rev-vdW-DF2. So no clear barrier over the gas was seen, but the potential may hide one further in.", "in_rev-vdW-DF2": {"bonded": "Si to 3 Ru (×2); H to 1 Ru (×4)", "bonds_to_the_slab_Å": {"Si1–Ru(s)": [2.35, 2.36, 2.44], "H2–Ru(s)": [1.72], "H4–Ru(s)": [1.7], "Si5–Ru(s)": [2.36, 2.37, 2.43], "H6–Ru(s)": [1.71], "H8–Ru(s)": [1.71]}, "own_bonds_Å": {"Si1–H2": 1.77, "Si1–H3": 1.49, "Si1–H4": 1.8, "Si1–Si5": 2.88, "Si5–H6": 1.79, "Si5–H7": 1.49, "Si5–H8": 1.76}, "bader_charge_e": 0.52, "bader_charges_e": {"Si1": 1.57, "H2": -0.38, "H3": -0.6, "H4": -0.32, "Si5": 1.57, "H6": -0.36, "H7": -0.6, "H8": -0.36}, "work_function_eV": {"the_layer_alone": 5.8, "with_it": 5.19}, "wavenumbers_cm-1": "173 186 204 267 354 358 452 460 479 507 548 558 578 588 804 844 918 923 1624 1651 1661 1702 2149 2158", "to_the_nearest_spectators_Å": ["H8–O(l) 2.87", "H2–O(l) 2.99", "H4–O(l) 3.94"], "structure_Å": "Si1 0.00 0.00 1.71; H2 -0.01 -1.77 1.65; H3 0.02 0.03 3.20; H4 1.60 0.82 1.56; Si5 -2.88 -0.01 1.71; H6 -2.90 -1.80 1.66; H7 -2.88 0.01 3.20; H8 -4.44 0.80 1.58; Ru(s) -0.09 -1.66 -0.07; Ru(s) -1.44 0.72 -0.01; Ru(s) 1.29 0.75 -0.11; Ru(s) -2.83 -1.68 -0.04; Ru(s) -4.18 0.75 -0.11; O(l) -6.79 -0.79 1.14; O(l) 2.61 -3.13 1.24; O(l) 3.98 3.94 1.20"}, "notes": ["On the clean face it relaxed to SiH2* + SiH* + 3 H*."], "doubts": ["Some of these results are doubtful; see the notes after them."], "notes_on_the_results": {"doubts": ["On PET-MAD 46 of 56 starts of Si2H6* broke up, so it may split where it reaches the slab, as most of those starts put it in a ready hole in the layer. Its state is only the lowest that stayed whole."]}, "run_times": ["a search for a fragment's layers with the learned potential PET-MAD (82 atoms): 707 s on 16 vCPUs (AMD EPYC).", "anneals by molecular dynamics, and relaxations with a learned potential, and not DFT (70 atoms): 83 s on one shared H100.", "relaxations with a learned potential, and not DFT, 2 runs (70 to 78 atoms): 1 s each on one shared H100.", "rev-vdW-DF2 relaxation of a slab in our DFT code, 6 runs (70 to 78 atoms): 28 to 48 s each on 16 vCPUs (AMD EPYC).", "rev-vdW-DF2 single point on a slab in our DFT code, with a search for lower electronic states, 6 runs (70 to 78 atoms): 16 to 260 s each on 16 vCPUs (AMD EPYC).", "a search for a fragment's poses with the learned potential PET-MAD (72 atoms): 152 s on 16 vCPUs (AMD EPYC).", "a search for a fragment's poses among spectators with the learned potential PET-MAD, 2 runs (78 atoms): 418 to 567 s each on 16 vCPUs (AMD EPYC, Intel Xeon).", "r²SCAN+rVV10 single point on a slab in our DFT code, with a search for lower electronic states, 4 runs (70 to 78 atoms): 106 to 130 s each on 16 vCPUs (AMD EPYC).", "optB88-vdW single point on a slab in our DFT code, with a search for lower electronic states, 4 runs (70 to 78 atoms): 34 to 46 s each on 16 vCPUs (AMD EPYC).", "RPBE single point on a slab in our DFT code, with a search for lower electronic states, 4 runs (70 to 78 atoms): 28 to 39 s each on 16 vCPUs (AMD EPYC).", "rev-vdW-DF2 force constants of an adsorbate by finite differences in our DFT code, 2 runs (78 atoms): 224 to 231 s each on 16 vCPUs (AMD EPYC).", "rev-vdW-DF2 relaxation with a molecule's height held in our DFT code, with the learned potential PET-MAD choosing the steps, 2 runs (78 atoms): 65 to 72 s each on 16 vCPUs (AMD EPYC)."]}